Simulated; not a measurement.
{"formula": "Ni2PtF8", "space_group": "C2/m", "property": "altermagnetism and spin splitting", "method": {"name": "r²SCAN+U (U = 2.4 eV on Ni)", "program": "dft", "known_error": "Its classing of a given order agreed with a second analysis for all 137 antiferromagnets in our tests, so it is as sure as the calculated order and structure."}, "notes": ["These values belong to the calculated collinear order, which may well not be the real one, and another order would have others.", "In the calculated order, spins are opposed in all of the Ni–Ni pairs at 2.94 Å and in none at 3.05 Å. The real crystal's pattern can be another.", "The values leave out spin–orbit coupling.", "The remaining notes are on the crystal's structure and ground state.", "In our tests on five chlorides and bromides, the gap in r²SCAN with a U was up to 1.5 eV too narrow. We have tested no fluoride, whose gap may be several eV too narrow.", "With spin–orbit coupling a gap in r²SCAN+U is usually too narrow, so it needn't be nearer the real one than the gap without.", "r²SCAN+U can choose the wrong magnetic order, or give one to a crystal that really has none."], "structure": {"cell": {"a": 9.28, "b": 6.744, "c": 4.144, "beta": 92.19}, "sites": [["Ni", "4i", 0.3834, 0, 0.2309], ["Pt", "2a", 0, 0, 0], ["F", "4i", 0.1735, 0, 0.2765], ["F", "4i", 0.4031, 0, 0.7374], ["F", "8j", 0.1046, 0.2033, 0.7696]], "relaxed_in": "r²SCAN+U (U = 2.4 eV on Ni)", "starting_structure": "a calculated one from the Alexandria database"}, "values": {"is_altermagnet": false, "largest_spin_moment_within_a_sphere_μB": 1.73}, "ground_state": {"method": "r²SCAN+U", "program": "dft", "energy_above_hull_meV_per_atom": 67, "magnetic_order": "antiferromagnetic"}, "notes_on_the_results": {"notes": ["It isn't an altermagnet, since a translation takes one spin's atoms to the other's, which makes the two spins' bands the same at every k-point. None of the orders that were searched is one."]}}